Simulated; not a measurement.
{"formula": "NaB3O5", "space_group": "P2_1/c", "property": "relaxed structure and ground state", "method": {"name": "optB86b-vdW", "program": "VASP 6.6.1", "in_general": "The crystal is relaxed with density functional theory in VASP, a plane-wave PAW code, using optB86b-vdW, a nonlocal van der Waals functional, with spin. DFT starts from a learned potential's guess (PET-MAD or PET-OMat) where that lies near the starting structure, and from the starting structure too where the guess goes far. A few collinear magnetic orders are tried wherever a moment survives, and the relaxation keeps the starting symmetry unless such an order lowers it. All this is at 0 K, for perfectly ordered crystals, without zero-point energy, spin–orbit coupling or a Hubbard U. VASP gives the energies, forces and stresses, and our own optimiser moves the atoms and the cell, with the stress corrected for the finite cutoff."}, "structure": {"cell": {"a": 8.869, "b": 11.133, "c": 12.125, "beta": 89.78}, "sites": [["Na", "4e", 0.0634, 0.165, 0.2116], ["Na", "4e", 0.3883, 0.0927, 0.0776], ["Na", "4e", 0.4052, 0.6299, 0.0613], ["B", "4e", 0.0146, 0.2209, 0.9157], ["B", "4e", 0.1438, 0.6009, 0.4639], ["B", "4e", 0.206, 0.618, 0.6638], ["B", "4e", 0.2484, 0.1572, 0.4625], ["B", "4e", 0.2753, 0.1164, 0.6735], ["B", "4e", 0.2917, 0.5388, 0.8453], ["B", "4e", 0.3244, 0.5424, 0.3094], ["B", "4e", 0.36, 0.1681, 0.8576], ["B", "4e", 0.3638, 0.7404, 0.7862], ["O", "4e", 0.0151, 0.6726, 0.4798], ["O", "4e", 0.0579, 0.6766, 0.6755], ["O", "4e", 0.1126, 0.1863, 0.4006], ["O", "4e", 0.1731, 0.572, 0.3566], ["O", "4e", 0.2246, 0.5179, 0.7452], ["O", "4e", 0.2187, 0.1633, 0.5799], ["O", "4e", 0.2285, 0.5667, 0.5527], ["O", "4e", 0.3022, 0.5024, 0.194], ["O", "4e", 0.3119, 0.0395, 0.4303], ["O", "4e", 0.3023, 0.2024, 0.7561], ["O", "4e", 0.3206, 0.7136, 0.6813], ["O", "4e", 0.353, 0.6534, 0.8687], ["O", "4e", 0.3699, 0.251, 0.442], ["O", "4e", 0.4004, 0.0507, 0.8763], ["O", "4e", 0.4208, 0.6494, 0.3133]], "relaxed_in": "optB86b-vdW", "starting_structure": "a measured one from the Crystallography Open Database", "before_relaxation": {"space_group": "P2_1/c", "cell": {"a": 8.99, "b": 11.033, "c": 12.107, "beta": 90.5}, "sites": [["Na", "4e", 0.0594, 0.161, 0.2141], ["Na", "4e", 0.3858, 0.0949, 0.0805], ["Na", "4e", 0.3992, 0.63, 0.0638], ["B", "4e", 0.0154, 0.2197, 0.9165], ["B", "4e", 0.1452, 0.6018, 0.4649], ["B", "4e", 0.2049, 0.6195, 0.6643], ["B", "4e", 0.2488, 0.1577, 0.4641], ["B", "4e", 0.2773, 0.1189, 0.6741], ["B", "4e", 0.286, 0.5403, 0.8471], ["B", "4e", 0.3214, 0.5399, 0.3115], ["B", "4e", 0.3603, 0.1726, 0.8572], ["B", "4e", 0.3601, 0.7412, 0.7882], ["O", "4e", 0.0177, 0.6729, 0.4795], ["O", "4e", 0.0598, 0.6797, 0.6742], ["O", "4e", 0.1157, 0.1913, 0.4008], ["O", "4e", 0.1735, 0.5718, 0.3593], ["O", "4e", 0.221, 0.5198, 0.7472], ["O", "4e", 0.2231, 0.1664, 0.5803], ["O", "4e", 0.2273, 0.5677, 0.5546], ["O", "4e", 0.2973, 0.5009, 0.1969], ["O", "4e", 0.3031, 0.0365, 0.4326], ["O", "4e", 0.3084, 0.2056, 0.7545], ["O", "4e", 0.3193, 0.7147, 0.6837], ["O", "4e", 0.3477, 0.6555, 0.8709], ["O", "4e", 0.3723, 0.2457, 0.4408], ["O", "4e", 0.3953, 0.0541, 0.8796], ["O", "4e", 0.4169, 0.6472, 0.3163]]}}, "values": {"volume_Å3_per_atom": 11.09, "density_g_per_cm3": 2.25, "formation_energy_eV_per_atom": -2.489, "band_gap_eV": 5.3, "least_direct_gap_eV": 5.3, "magnetic_order": "none"}, "measured": ["The calculation began from the structure of COD 2107353 (Krogh-Moe, Acta Crystallographica Section B, 1972)."], "notes_on_the_results": {"notes": ["Relaxed NaB₃O₅: space group P2_1/c, 108 atoms in the primitive cell, 11.09 Å³ per atom, 2.25 g/cm³", "Neighbours: Na1 has 7 O at 2.35 to 2.84 Å. Na2 and Na3 have 6 O at 2.24 to 2.78 Å [1 more O at 3.07 to 3.11 Å]. B1, B2, B5, B6, B8 and B9 have 3 O at 1.35 to 1.42 Å. B3, B4 and B7 have 4 O at 1.45 to 1.52 Å. O1, O2, O3, O4, O7, O8, O11, O12 and O15 have 2 B at 1.36 to 1.49 Å (119 to 129° apart) and 1 Na at 2.24 to 2.48 Å. O5, O9 and O14 have 2 B at 1.36 to 1.50 Å (117 to 136° apart) and 2 Na at 2.49 to 2.78 Å. O6 and O10 have 2 B at 1.35 to 1.45 Å (121 to 138° apart) and 1 Na at 2.64 to 2.84 Å. O13 has 2 B at 1.37 and 1.52 Å (122° apart) and 2 Na at 2.40 and 2.41 Å. The shortest Na–B distance is 2.81 Å and Na–Na 3.40 Å.", "Formation energy: −2.489 eV per atom, from bcc Na (space group Im-3m), α-rhombohedral B (space group R-3m) and O₂ molecules.", "Magnetism: no moments survive from a start with parallel spins.", "Band gap (optB86b-vdW): 5.30 eV, direct, at Γ."]}, "run_times": {"this_calculation": ["The learned potential PET-MAD, first guess at the structure, which DFT may not use (108 atoms): 37 s on 4 vCPUs (Intel Xeon).", "VASP, optB86b-vdW single point, 2 runs (108 atoms): 22 min (24 k-points) and 28 min (4 k-points, spin-polarised, light settings) on 32 vCPUs (Intel Xeon).", "The learned potential PET-OMat, finite-difference Hessian to precondition DFT's relaxation (108 atoms): 40 s on 4 vCPUs (AMD EPYC).", "VASP, optB86b-vdW relaxation (108 atoms, 4 k-points, 5 steps): 41 min on 32 vCPUs (Intel Xeon).", "VASP, optB86b-vdW single point with band energies (108 atoms, 12 k-points, bands at 61 k-points): 81 min on 32 vCPUs (AMD EPYC).", "Together these used 92 vCPU-hours."]}}